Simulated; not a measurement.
{"formula": "GdOsB4", "space_group": "Pbam", "property": "magnetic moments under pressure", "method": {"name": "r²SCAN, from cells of slightly less and more volume with the shape and atoms relaxed, at 0 K", "program": "dft", "known_error": "In our tests of r²SCAN on three strongly magnetic metals, the net moment's fall with pressure was within 12% of the measured one in two of them, but three times too small in YFe₂, and in 29 crystals whose d ln m/d ln V was 1 or more, another meta-GGA found no magnetic order in half, and typically differed by a factor of two in the rest."}, "notes": ["The values leave out spin–orbit coupling.", "The remaining notes are on the crystal's structure and ground state.", "r²SCAN can choose the wrong magnetic order in a metal."], "caution": "The crystal's structure or ground state is in some doubt; see the notes after the results.", "values": {"log_moment_slope_with_log_volume": 0.02, "hydrostatic_bulk_modulus_GPa": 239}, "structure": {"cell": {"a": 5.985, "b": 11.583, "c": 3.581}, "sites": [["Gd", "4g", 0.1276, 0.1501, 0], ["Os", "4g", 0.1398, 0.407, 0], ["B", "4h", 0.0254, 0.6904, 0.5], ["B", "4h", 0.1118, 0.5462, 0.5], ["B", "4h", 0.1378, 0.9697, 0.5], ["B", "4h", 0.2131, 0.8149, 0.5]], "relaxed_in": "r²SCAN", "starting_structure": "a calculated one from the Materials Project"}, "ground_state": {"method": "r²SCAN", "program": "dft", "energy_above_hull_meV_per_atom": 0, "magnetic_order": "antiferromagnetic", "kind_of_order_is_decided_in_this_method": false}, "notes_on_the_results": {"notes": ["With 2% less and more volume (steps of 0.02 in ln V), and the shape and atoms relaxed, in the same magnetic order, the pressure changes by +4.98 and −4.58 GPa, which is a bulk modulus of 239 GPa. Each 1% of volume changes a by 0.32%, b by 0.32% and c by 0.35%.", "The integral of the spin density's size, which is 1.19 μB per atom, changes by −0.04% when squeezed and by +0.03% when stretched, so d ln m/d ln V is 0.02.", "The remaining notes are on the crystal's structure and ground state.", "The magnetic order is undecided, since the lowest states are too close to rank with confidence."]}, "run_times": {"this_property": ["r²SCAN relaxation in a fixed cell, 6 runs (24 atoms, 360 k-points, spin-polarised): from 61 s (2 steps) to 2.2 min (4 steps) on 16 vCPUs, summing to 9.5 min."]}}